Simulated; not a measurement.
{"subject": "InGaZnO₄ with Sc on 6.25% of the Ga sites (7.7×10²⁰ cm⁻³)", "series": ["Dopants on 6.25% of the Ga sites of InGaZnO₄ (7.7×10²⁰ cm⁻³)", "Sc on Ga in InGaZnO₄"], "host": {"name": "InGaZnO₄", "space_group": "R3m", "conventional_vectors_ang": {"a": [-1.655, 2.867, 0.0], "b": [3.311, 0.0, 0.0], "c": [0.0, 0.0, -25.765]}, "about": "Its lattice was relaxed beforehand in our DFT code, with r²SCAN. It's a crystal with its Ga and Zn in separate layers. Real IGZO has those mixed, and in transistors is mostly amorphous.", "conduction_edge_at": "Γ", "valence_edge_at": "0.33 of the way from Γ to Z"}, "cell": {"about": "One neutral dopant in a periodic cell with the undoped lattice, so the dopants form an ordered array, all of them substitutional, with no pairs, clusters or compensating defects. It doesn't show whether so much can be dissolved, or how much of it would be active in a real sample. In particular, one neutral dopant can't form a negative DX centre by taking another's electron.", "formula": "Zn16In16Ga15O64Sc", "nearest_dopants_apart_ang": 11.5, "vectors_ang": [[-6.621, 3.823, 8.588], [6.621, 3.823, 8.588], [0.0, 7.646, -8.588]]}, "structure": {"method": "r²SCAN in VASP 6.6.1 (our patched build), on a k-mesh of 3×3×3, through Γ, with our own optimiser. PBEsol first relaxed 6 starts with no symmetry in a cell of 63 atoms: the dopant on its site, with its neighbours moved out or in, with a bond broken in either of two ways, and shaken. r²SCAN then relaxed the lowest few there, each with the symmetry that it nearly had, and the best once more with no symmetry and a bond stretched. The lowest, and up to three others that might be lower at this concentration, were then relaxed in this cell. A form with less symmetry is taken only if it's lower by about 0.03 eV. In r²SCAN, a dopant whose valence differs from the replaced atom's began with a moment, and unless one is given lost it, or was lower without it. A hybrid's own relaxation, which wasn't run, might trap a carrier that this leaves free.", "site": "Ga site, beside 5 O", "point_group": "3m", "keeps_the_site's_symmetry": true, "dopant's_move_ang": 0.02, "bonds_ang": ["O 2.004", "O 2.004", "O 2.004", "O 2.066", "O 2.079"], "the_replaced_atom's_bonds_ang": ["O 1.911", "O 1.911", "O 1.911", "O 1.954", "O 1.971"], "atoms_near_the_dopant_ang": ["Sc 0.000 0.000 0.000", "O -1.736 1.002 0.001", "O 0.000 -2.004 0.000", "O 1.736 1.002 0.001", "O 0.000 0.000 2.066", "O 0.000 0.000 -2.079", "Zn -1.679 0.969 -2.538", "Zn 0.000 -1.939 -2.538", "Zn 1.679 0.969 -2.538", "Ga 1.676 2.892 0.025", "Ga -1.667 -2.898 0.025", "Ga -1.676 2.892 0.025", "Ga -3.343 0.005 0.025", "Ga 1.667 -2.898 0.025", "Ga 3.343 0.005 0.025", "In -1.660 0.958 3.085", "In 0.000 -1.917 3.085", "In 1.660 0.958 3.085", "O 0.000 3.819 0.006", "O -3.308 -1.910 0.006", "O 3.307 -1.910 0.006", "O 1.659 2.876 -1.953", "O -1.661 -2.875 -1.953", "O -1.659 2.876 -1.953", "O -3.321 -0.001 -1.953", "O 1.661 -2.875 -1.953", "O 3.320 -0.001 -1.953", "O 1.652 2.867 1.983", "O -1.657 -2.864 1.983", "O -1.652 2.867 1.983", "O -3.309 -0.003 1.983", "O 1.657 -2.864 1.983", "O 3.309 -0.003 1.983"]}, "lattice_strain": {"method": "r²SCAN in VASP 6.6.1 (our patched build): the doped cell's stress, less the undoped cell's and corrected for the plane waves' cutoff and the forces left on its atoms, over the host's stiffness. This is the strain that would free the cell, to first order, averaged over the dopant's orientations. It includes the free carriers' own effect. The bands below are at the undoped lattice, and the gap's further change is the undoped host's under this strain, in r²SCAN.", "known_error": "Against measured lattices, for 17 dopants in Si, Ge, diamond, GaAs, GaSb and two oxides, the median error in the strain over the dopants' density was 0.25 Å³, or 9%, with every sign right, which passed our check. In those oxides, Nb's in SrTiO₃ was 1% too large, and Sn's in In₂O₃ 37% too small. It has no layered host.", "mean_linear_strain_percent": 0.157, "by_axis_percent": {"across c": 0.141, "along c": 0.188}, "linear_strain_over_the_dopants'_density_ang3": 2.05, "gap's_further_change_eV": -0.019}, "bands": {"method": "Each method is a self-consistent run in VASP 6.6.1 (our patched build) on the structure above, with a Gaussian smearing of 0.08 eV and no spin–orbit coupling. Our own script unfolds its orbitals by projecting them on the host's Bloch states. A doped cell's band edge is where most of the weight of the host's edge state has gone, so the dopant's own states may lie in the gap beyond it. Where the dopant splits degenerate states, an edge or valley is the mean of those that fold onto one k-point of the cell. Changes are from the same cell with no dopant, and an edge's own shift is against the mean potential at the cores of the host's atoms beyond the dopant's neighbours. A share on an atom is that of the weight within all the atoms' spheres. Carriers count as free where over half of their orbital (or 35%, if that gives a whole number of them) lies on the host's few states nearest the edge, or nearly all on its nearest dozen, and the edge itself holds some. Two filled orbitals that share one such state evenly count as one. The plane waves reach 430 eV, with the PAW files Ga_d_GW, In_d_GW, O_GW, Sc_sv and Zn_GW. The array folds host states near the conduction edge onto each other, and the dopant's self-consistent potential mixes them. The scattering potential is the root-mean-square matrix element between those that first become nearly level, about 1.09 eV from the edge and 0.60 Å⁻¹ apart, times the cell's volume. Where a second band is nearly level at the same wavevector, the mean includes the element with it too, which may be zero by symmetry. In the Born approximation the rate of scattering between them goes as its square. It isn't a mobility, and says nothing of scattering between other states. It's left out where the dopant mixes them strongly with further levels. Levels are from the doped cell's valence edge, and their ranges are over the k-points that were run. The dopant's own are the states with over a quarter of their weight on it, within the energies that were looked at.", "known_error": "For 11 isovalent dopants in tetrahedral hosts and In₂O₃, HSE06's change of gap, with the lattice free, always had the measured sign, and a median error of 0.02 eV, or 18% (15 to 34% in the meta-GGAs). It missed our check on the differences between one host's dopants. In our tests on F in ZnO and Al in Si, a cutoff of 620 eV with finer grids moved the meta-GGAs' change of gap, Fermi level and mass by at most 1%. For Al in 54 atoms of Si, a finer k-mesh moved HSE06's by 3%, 1% and under 1%. The array's shape matters. For 147 dopants in two shapes of cell, scaled to one concentration, r²SCAN's change of gap differed by a median of 0.012 eV (28% of it), and for one in ten by over 0.04 eV, or more than its own size. ", "r²SCAN, a meta-GGA": {"k_mesh": "3×3×3, through Γ", "spin": "It was run without spin.", "outcome": "It gives no free carriers.", "undoped_gap_eV": 1.746, "gap_change_eV": 0.077, "conduction_edge": {"shift_eV": 0.078, "weight_kept_percent": 98, "on_the_dopant_percent": 0.5}, "valence_edge": {"shift_eV": 0.001, "weight_kept_percent": 99, "on_the_dopant_percent": 0.1}, "gap_between_the_cell's_filled_and_empty_bands_at_the_k_points_run_eV": 1.823, "conduction_band_at_the_level_that_one_electron_for_each_dopant_would_reach": {"slope_over_the_undoped_band's": 0.98, "with_only_the_seven_nearest_put_down_to_the_array": 0.98, "with_the_array's_own_slowing": 0.97, "weight_kept_percent": 98, "on_the_dopant_percent": 0.4, "on_the_replaced_atom_when_undoped_percent": 1.0}, "scattering_potential_for_electrons_eV_ang3": 56.0}, "TASK, a meta-GGA made for band gaps": {"k_mesh": "3×3×3, through Γ", "spin": "It was run without spin.", "outcome": "It gives no free carriers.", "undoped_gap_eV": 2.672, "gap_change_eV": 0.077, "conduction_edge": {"shift_eV": 0.078, "weight_kept_percent": 98, "on_the_dopant_percent": 0.4}, "valence_edge": {"shift_eV": 0.001, "weight_kept_percent": 99, "on_the_dopant_percent": 0.1}, "gap_between_the_cell's_filled_and_empty_bands_at_the_k_points_run_eV": 2.749, "conduction_band_at_the_level_that_one_electron_for_each_dopant_would_reach": {"slope_over_the_undoped_band's": 0.98, "with_only_the_seven_nearest_put_down_to_the_array": 0.98, "with_the_array's_own_slowing": 0.97, "weight_kept_percent": 98, "on_the_dopant_percent": 0.3, "on_the_replaced_atom_when_undoped_percent": 1.1}, "scattering_potential_for_electrons_eV_ang3": 64.0, "dopant's_own_levels": [{"shell": "d", "lies": "in the conduction band", "mean_eV": 5.99, "range_eV": [5.9, 6.16], "filled_percent": 0, "on_the_dopant_percent": 63}], "energies_looked_at_eV": [-1.1, 6.2]}, "LAK, a meta-GGA made for gaps and bonding": {"k_mesh": "3×3×3, through Γ", "spin": "It was run without spin.", "outcome": "It gives no free carriers.", "undoped_gap_eV": 1.978, "gap_change_eV": 0.075, "conduction_edge": {"shift_eV": 0.076, "weight_kept_percent": 98, "on_the_dopant_percent": 0.5}, "valence_edge": {"shift_eV": 0.001, "weight_kept_percent": 99, "on_the_dopant_percent": 0.1}, "gap_between_the_cell's_filled_and_empty_bands_at_the_k_points_run_eV": 2.052, "conduction_band_at_the_level_that_one_electron_for_each_dopant_would_reach": {"slope_over_the_undoped_band's": 0.98, "with_only_the_seven_nearest_put_down_to_the_array": 0.98, "with_the_array's_own_slowing": 0.97, "weight_kept_percent": 98, "on_the_dopant_percent": 0.4, "on_the_replaced_atom_when_undoped_percent": 1.0}, "scattering_potential_for_electrons_eV_ang3": 54.0, "dopant's_own_levels": [{"shell": "d", "lies": "in the conduction band", "mean_eV": 5.53, "range_eV": [5.32, 5.74], "filled_percent": 0, "on_the_dopant_percent": 52}], "energies_looked_at_eV": [-1.1, 5.6]}, "no_result": {"HSE06": "It wasn't run in this cell."}, "agreement": "The methods agree on the number of free carriers. At the undoped lattice the gap widens in r²SCAN, TASK and LAK."}, "run_times": ["PBEsol relaxation of a doped cell in VASP, 6 runs (63 atoms): 266 to 818 s each on 8 vCPUs (AMD EPYC, Intel Xeon).", "r²SCAN relaxation of a doped cell in VASP, 3 runs (63 to 112 atoms): 2,242 to 4,126 s each on 32 vCPUs (AMD EPYC, Intel Xeon).", "r²SCAN bands of the doped cell in VASP (112 atoms): 1,360 s on 32 vCPUs (Intel Xeon).", "r²SCAN bands of the undoped cell in VASP (112 atoms): 1,329 s on 32 vCPUs (Intel Xeon).", "TASK bands of the doped cell in VASP (112 atoms): 7,250 s on 32 vCPUs (AMD EPYC).", "TASK bands of the undoped cell in VASP (112 atoms): 3,031 s on 32 vCPUs (AMD EPYC).", "LAK bands of the doped cell in VASP (112 atoms): 2,791 s on 32 vCPUs (AMD EPYC).", "LAK bands of the undoped cell in VASP (112 atoms): 1,080 s on 32 vCPUs (Intel Xeon).", "r²SCAN stress of the doped cell in VASP (112 atoms): 2,131 s on 32 vCPUs (AMD EPYC).", "r²SCAN stress of the undoped cell in VASP (112 atoms): 1,818 s on 32 vCPUs (AMD EPYC)."]}